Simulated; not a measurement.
{"formula": "Ba7In10", "space_group": "R-3m", "property": "magnetic moments under pressure", "method": {"name": "r²SCAN, from cells of slightly less and more volume with the shape and atoms relaxed, at 0 K", "program": "dft", "known_error": "In our tests of r²SCAN on three strongly magnetic metals, the net moment's fall with pressure was within 12% of the measured one in two of them, but three times too small in YFe₂, and in 29 crystals whose d ln m/d ln V was 1 or more, another meta-GGA found no magnetic order in half, and typically differed by a factor of two in the rest."}, "caution": "The crystal's structure or ground state is in some doubt; see the notes after the results.", "structure": {"cell": {"a": 6.403, "c": 50.959}, "sites": [["Ba", "3a", 0, 0, 0], ["Ba", "6c", 0, 0, 0.1398], ["Ba", "6c", 0, 0, 0.372], ["Ba", "6c", 0, 0, 0.448], ["In", "6c", 0, 0, 0.2107], ["In", "6c", 0, 0, 0.3031], ["In", "18h", 0.1595, 0.8405, 0.9242]], "relaxed_in": "r²SCAN", "starting_structure": "a guess, made by putting other elements into another crystal's structure, and relaxing or resizing it with learned potentials"}, "values": {"log_moment_slope_with_log_volume": null, "hydrostatic_bulk_modulus_GPa": 29.5}, "ground_state": {"method": "r²SCAN", "program": "dft", "energy_above_hull_meV_per_atom": 38, "magnetic_order": "ferromagnetic", "kind_of_order_is_decided_in_this_method": false}, "notes_on_the_results": {"notes": ["With 2% less and more volume (steps of 0.02 in ln V), and the shape and atoms relaxed, in the same magnetic order, the pressure changes by +0.62 and −0.56 GPa, which is a bulk modulus of 29.5 GPa. Each 1% of volume changes a by 0.33% and c by 0.35%.", "The moments are too weak for a slope, at 0.044 μB per atom. From the squeezed cell to the stretched one, the integral of the spin density's size is 0.044, 0.044 and 0.044 μB per atom.", "The remaining notes are on the crystal's structure and ground state.", "DFT often gives a metal weak moments that the real one lacks, so this one's may not be real."]}, "run_times": {"this_property": ["r²SCAN relaxation in a fixed cell, 5 runs (17 atoms, 169 k-points, spin-polarised): from 35 s (1 step) to 1.9 min (3 steps) on 16 vCPUs (Intel Xeon), summing to 6.8 min."]}}